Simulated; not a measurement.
{"formula": "ZnBeTe2", "space_group": "Pmn2_1", "property": "point defect", "of": {"defect": "Zn on Te's site", "site": ["Te", "2a", 0, 0.1013, 0.3837]}, "method": {"name": "r²SCAN+rVV10 supercell at one k-point, searched from several starting structures in PBEsol, corrected for its size, and set against HSE06's band edges", "program": "VASP 6.6.1, with our DFT code for the band edges and the permittivity, and pydefect 0.10.1 for the correction"}, "notes": ["Charges from +2 to −4 were calculated, in a supercell of 48 atoms whose images lie 9.9 Å apart. There, at one mean-value k-point, away from Γ, VASP relaxed 23 defect structures with PBEsol, and then, with r²SCAN+rVV10, the best at each charge that the defect held. A relaxation stops, often at its first step in the second functional, once it is predicted to gain under 4 meV more in the first or 8 meV in the second, and that gain is counted. One that runs out of steps may have up to 50 meV left. The size correction (after Kumagai and Oba) uses a static permittivity of 9.0 to 9.3 by axis. Of two sites it is on the one that is lowest at a charge of −4, by 0.63 eV in PBEsol. Its other charges were started only there, and on another site its levels may differ.", "The remaining notes are on the crystal's structure and ground state.", "The gap in r²SCAN+rVV10 is typically 20 to 30% too narrow, by our tests.", "With spin–orbit coupling a gap in r²SCAN+rVV10 is usually too narrow, so it needn't be nearer the real one than the gap without."], "caution": "Some of these results are doubtful; see the notes after them.", "values": {"host_band_gap_eV": 2.57, "stable_charges": [2, 1, 0, -1, -2], "transition_levels": [{"charges": "+2/+1", "above_valence_band_eV": 0.38, "below_conduction_band_eV": 2.19}, {"charges": "+1/0", "above_valence_band_eV": 0.7, "below_conduction_band_eV": 1.87}, {"charges": "0/-1", "above_valence_band_eV": 1.22, "below_conduction_band_eV": 1.35}, {"charges": "-1/-2", "above_valence_band_eV": 1.88, "below_conduction_band_eV": 0.69}], "formation_energy_with_fermi_level_at_valence_band_top_eV": {"+2": 1.86, "+1": 2.24, "0": 2.95, "-1": 4.16, "-2": 6.05, "-3": 8.84}, "formation_energy_with_fermi_level_in_mid_gap_eV": 2.88, "growth_for_these_energies": {"favours_the_defect": "most", "chemical_potentials_from_elements_at_0_K_eV": {"Zn": -0.15, "Te": -0.92}, "in_equilibrium_with": ["the phases into which the crystal would decompose, in its place", "elemental Be", "solid BeTe from the Materials Project", "solid ZnTe from the Materials Project"]}, "opposite_growth": {"chemical_potentials_from_elements_at_0_K_eV": {"Zn": -1.07, "Te": 0.0}, "in_equilibrium_with": ["the phases into which the crystal would decompose, in its place", "elemental Te", "solid ZnTe from the Materials Project"], "adds_to_formation_energy_eV": 1.84}, "unpaired_electrons": {"+2": 0, "+1": 1, "0": 0, "-1": 1, "-2": 0}, "capture_of_a_carrier": {"charge_before": 0, "captures": "electron", "zero_phonon_line_eV": 1.35, "relaxation_energy_eV": 0.27, "mean_phonon_energy_meV": 31, "huang_rhys_factor": 8.7, "classical_barrier_to_nonradiative_capture_eV": 1.09, "emission_peak_if_radiative_eV": 1.09, "emission_width_at_300_K_eV": 0.29}}, "structure": {"cell": {"a": 4.121, "b": 7.19, "c": 6.796}, "sites": [["Zn", "2a", 0, 0.0901, 0], ["Be", "2a", 0, 0.4222, 0.4972], ["Te", "2a", 0, 0.1013, 0.3837], ["Te", "2a", 0, 0.4316, 0.8623]], "relaxed_in": "r²SCAN+rVV10", "starting_structure": "a calculated one from the Alexandria database"}, "ground_state": {"method": "r²SCAN+rVV10", "program": "our DFT code", "energy_above_hull_meV_per_atom": 24, "magnetic_order": "none"}, "notes_on_the_results": {"notes": ["Aligned by the mean electrostatic potential, HSE06's valence-band top lies 0.27 eV below r²SCAN+rVV10's, and its conduction-band bottom 0.21 eV above r²SCAN+rVV10's, whose gap is 2.10 eV with the supercell's settings. These values leave out spin–orbit coupling, which narrows the ground state's gap by 0.25 eV. Unless it is said below, a deep level stays put while those edges move, so its depth changes by that edge's shift.", "At a charge of −2, it has 1 Be at 2.15 Å and 3 Zn at 2.37 to 2.44 Å, where Te had 1 Be at 2.43 Å and 3 Zn at 2.60 Å, and lies 0.6 Å off the site, and one Zn atom has moved 1.3 Å towards the defect's site. At a charge of −1, with one unpaired electron and 67% of the atoms' spin on two Zn and one Be, it has 1 Be at 2.27 Å and 3 Zn at 2.40 to 2.56 Å, where Te had 1 Be at 2.43 Å and 3 Zn at 2.60 Å, and lies 0.4 Å off the site, and one Zn atom has moved 1.0 Å off its site. At a charge of 0, it has 1 Be at 2.37 Å and 3 Zn at 2.52 Å, where Te had 1 Be at 2.43 Å and 3 Zn at 2.60 Å, and lies 0.3 Å off the site, and 2 Zn atoms have moved 0.8 Å off their sites. At a charge of +1, with one unpaired electron and 49% of the atoms' spin on one Be and one Zn, it has 1 Be at 2.32 Å and 2 Zn at 2.59 Å, where Te had 1 Be at 2.43 Å and 3 Zn at 2.60 Å (of which 1 Zn is now 3.39 Å away), and lies 0.4 Å off the site. At a charge of +2, it has 1 Be at 2.57 Å and 2 Zn at 2.67 Å, where Te had 1 Be at 2.43 Å and 3 Zn at 2.60 Å (of which 1 Zn is now 3.86 Å away), and lies 0.8 Å off the site.", "These energies put the crystal 24 meV per atom above its competing phases of other formulas, which is within the functional's error, so it is taken as level with them, which narrows the chemical potentials' range or fixes them.", "At a charge of 0 the defect can capture an electron from the conduction-band bottom, which frees 1.35 eV. The atoms then move, by 3.8 amu^½ Å in mass-weighted distance, and give 0.27 eV to phonons, so the emission peaks at 1.09 eV. Of that relaxation, 0.05 eV is the correction for the cell's size, mostly for the ions' polarisation beyond it. The motion and its forces are only those within the cell. By the forces that set off that motion, the phonons' mean energy is 31 meV, and so the Huang–Rhys factor is 8.7. That makes the band 0.21 eV wide at half its height in the cold, and 0.29 eV at 300 K. The two states' parabolas cross 1.1 eV up, which is the classical barrier to capture without light. Any error in HSE06's gap passes into these energies. Stiff modes rule the phonons' mean energy, so the Huang–Rhys factor is a lower bound. In our tests in GaN, this method's emission peaks were 0.15 to 0.9 eV too low.", "These further numbers aren't settled. At a charge of −1 the search for a trapped hole found one that is bound by 1.82 eV, but only 23% of it lies on its leading atom. The distortion that traps the hole costs 0.31 eV, so that its light would peak at 0.44 eV.", "With the Fermi level at the valence-band top, the formation energy is 12.37 eV at a charge of −4. By these runs that charge is never stable, and in a larger cell the defect may not keep it.", "The size correction reaches 2.2 eV, so the energy at a charge of −3 is less sure. Only the nearest neighbours are listed, so longer bonds may be left out. HSE06 often makes so wide a gap too narrow, by a few tenths of an eV or, in the widest, by over 2 eV, so levels may lie further from one edge or both than is given, and one just inside the true gap may be missed. The edges' error also passes into the formation energies of charged states, and of those with a shallow or localised carrier."], "on_the_method": {"known_error": "This sort of defect wasn't checked systematically, but donors' levels deeper than 0.1 eV were 0.4 eV from measured ones on average, and anion vacancies' 0.6 eV; formation energies were 0.5 eV off for Schottky and Frenkel pairs, nearly all in halides, and a like calculation of neutral oxygen vacancies was 0.8 eV off."}}, "run_times": {"this_property": ["Our DFT code, r²SCAN single point, 2 runs (8 atoms): 4 s (54 k-points) and 10 s (180 k-points) on 4 vCPUs (AMD EPYC).", "Our DFT code, r²SCAN single point with band energies, 4 runs (8 atoms, 54 k-points): from 6 s (bands at 7 k-points) to 14 s (bands at 78 k-points) on 4 vCPUs (AMD EPYC), summing to 34 s.", "Our DFT code, HSE06 single point with band energies (8 atoms, 54 k-points, bands at 3 k-points): 48 s on 16 vCPUs (AMD EPYC).", "Our DFT code, r²SCAN single point with band energies (8 atoms, 108 k-points, bands at 4 k-points): 16 s on 4 vCPUs (AMD EPYC).", "Our DFT code, r²SCAN DFPT Γ-point phonons, permittivity and Born charges with their ground state (8 atoms, 72 k-points, further k-points of its own for the field's response): 38 s on 16 vCPUs (AMD EPYC).", "pydefect, finite-size charge corrections, 36 runs: 2 to 3 s each on 4 vCPUs, summing to 73 s.", "Its runs, timed or not, include those on the perfect crystal, and any on an element, but not those behind its hull of competing phases."]}}